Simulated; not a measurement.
{"formula": "Sc2Fe5GeB2", "space_group": "P4/mbm", "property": "electric field gradients and quadrupole couplings", "method": {"name": "r²SCAN", "program": "dft", "known_error": "In our tests on 74 crystals, none a known magnet or with a U, 83 quadrupole couplings lay typically 10% from the measured ones, but small ones can be far off, and in four salts with nearly degenerate d orbitals Fe's Mössbauer splittings were mostly 1.6 to 3 times too large."}, "notes": ["The gradients are for atoms at rest. Vzz is the tensor's principal value of largest size. A coupling is the size of eQVzz/h, for the isotope's tabulated quadrupole moment Q (Stone, IAEA, INDC(NDS)-0833, 2021). A site's number counts its element's sites in the structure's order.", "The gradients are those of the magnetic state, whose order, uneven filling of the orbitals or slight distortion can give a site a gradient or an asymmetry that the structure's symmetry forbids. Where it makes a site's atoms differ, the largest is given. An NQR line leaves out the hyperfine field of that order, which would split it.", "The remaining notes are on the crystal's structure and ground state.", "r²SCAN puts the magnetic metals Cr, Fe and Co too low in energy beside many of their compounds, so one that has been made can seem unstable, most of all where that element is among its competing phases.", "r²SCAN can give a metal moments that are too large, or that the real one lacks, and can choose the wrong order."], "caution": "Some of these results are doubtful; see the notes after them.", "structure": {"cell": {"a": 8.595, "c": 3.196}, "sites": [["Sc", "4g", 0.1789, 0.6789, 0], ["Fe", "2c", 0, 0.5, 0.5], ["Fe", "8j", 0.0654, 0.223, 0.5], ["Ge", "2a", 0, 0, 0], ["B", "4g", 0.382, 0.882, 0]], "relaxed_in": "r²SCAN", "starting_structure": "a calculated one from the Alexandria database"}, "values": {"sites": {"Sc": {"Vzz_1e21_V_per_m2": 2.5, "asymmetry": 0.31, "isotope": "45Sc", "quadrupole_coupling_size_MHz": 13.3, "highest_NQR_line_MHz": 2.82}, "Fe1": {"Vzz_1e21_V_per_m2": -4.35, "asymmetry": 0.53}, "Fe2": {"Vzz_1e21_V_per_m2": -2.4, "asymmetry": 0.46}, "Ge": {"Vzz_1e21_V_per_m2": 3.0, "asymmetry": 0.0, "isotope": "73Ge", "quadrupole_coupling_size_MHz": 14.2, "highest_NQR_line_MHz": 2.37}, "B": {"Vzz_1e21_V_per_m2": -0.46, "asymmetry": 0.48, "Vzz_axis": "along c", "isotope": "11B", "quadrupole_coupling_size_MHz": 0.454, "highest_NQR_line_MHz": 0.236}}}, "ground_state": {"method": "r²SCAN", "program": "dft", "energy_above_hull_meV_per_atom": 227, "magnetic_order": "ferromagnetic"}, "notes_on_the_results": {"notes": ["By Löwdin's projections, B's p orbital along the axis of Vzz holds 0.99 electrons, and the two across it 0.94 each on average. These counts move charge from anions to cations, so they compare only between sites with like neighbours, and to about 0.03 electron. In our tests an imbalance of under 0.2 electron followed the gradient poorly.", "At Sc, Fe1, Fe2 and Ge, a coarser mesh of k-points may change the gradient by up to a quarter, or by 0.04 × 10²¹ V/m² where it is small."]}, "run_times": {"this_property": ["r²SCAN single point with electric field gradients, 2 runs (20 atoms, spin-polarised): 29 s (352 k-points) and 2.3 min (792 k-points) on 16 vCPUs.", "r²SCAN single point (20 atoms, 400 k-points, spin-polarised): 86 s on 16 vCPUs (Intel Xeon).", "Together these used 67 vCPU-minutes."]}}